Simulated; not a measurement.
{"formula": "LiSrNpO5", "space_group": "C2/c", "property": "Bader charges", "method": {"name": "r²SCAN, with Bader's analysis of the density", "program": "our DFT code", "known_error": "In our tests on over 100 crystals, our DFT code's and VASP's mean charges of an element differed by 0.01 e in the median, and by about 0.3 e at most, in perchlorates, where our DFT code's match a calculation with all the electrons."}, "notes": ["Sites are numbered by element in the order of the structure's list, and are given only where an element's atoms differ by 0.05 e or more.", "A Bader charge is not an oxidation state: in a salt it's usually smaller, and in an alloy it also counts how the atoms share the space.", "Our own script averages the atoms' charges, and gives any maximum of the density on a bond between two like atoms of a non-metal or metalloid to those atoms.", "The values leave out spin–orbit coupling.", "The remaining notes are on the crystal's structure and ground state.", "Where empty 5f levels set the gap, that in r²SCAN can be far narrower than a hybrid functional's, and we haven't tested it against measurement.", "With spin–orbit coupling a gap in r²SCAN is usually too narrow, so it needn't be nearer the real one than the gap without."], "structure": {"cell": {"a": 7.002, "b": 9.461, "c": 8.068, "beta": 116.14}, "sites": [["Li", "4e", 0, 0.0579, 0.25], ["Sr", "4e", 0, 0.4204, 0.25], ["Np", "4c", 0.25, 0.25, 0], ["O", "4e", 0, 0.677, 0.25], ["O", "8f", 0.0483, 0.2001, 0.0918], ["O", "8f", 0.2479, 0.4444, 0.0898]], "relaxed_in": "r²SCAN", "starting_structure": "a calculated one from the Alexandria database"}, "values": {"mean_charges_e": {"Li": 0.91, "Sr": 1.67, "Np": 2.93, "O": -1.1}, "charges_of_unlike_sites_e": {"O1": -1.12, "O2": -1.06, "O3": -1.13}, "mean_basin_volumes_Å3": {"Li": 3.2, "Sr": 18.3, "Np": 13.2, "O": 17.0}}, "ground_state": {"method": "r²SCAN", "program": "our DFT code", "energy_above_hull_meV_per_atom": 44, "magnetic_order": "none"}, "run_times": {"this_property": ["Our DFT code, r²SCAN single point with Bader charges (16 atoms, 180 k-points): 12 s on 16 vCPUs (Intel Xeon)."]}}